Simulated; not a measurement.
{"formula": "Ni3VSb2(PO4)6", "space_group": "R3", "property": "electric field gradients and quadrupole couplings", "method": {"name": "r²SCAN+U (U = 2.4 eV on Ni and 1 eV on V)", "program": "our DFT code", "known_error": "In our tests on 74 crystals, none a known magnet or with a U, 83 quadrupole couplings lay typically 10% from the measured ones, but small ones can be far off, and in four salts with nearly degenerate d orbitals Fe's Mössbauer splittings were mostly 1.6 to 3 times too large."}, "notes": ["The gradients are for atoms at rest. Vzz is the tensor's principal value of largest size. A coupling is the size of eQVzz/h, for the isotope's tabulated quadrupole moment Q (Stone, IAEA, INDC(NDS)-0833, 2021). A site's number counts its element's sites in the structure's order.", "Spin–orbit coupling is left out, which can move the gradients at and beside Sb. In our tests it moved some heavy elements' by next to nothing, and Bi's in Bi₂Se₃ by over half.", "The gradients are those of the magnetic state, whose order, uneven filling of the orbitals or slight distortion can give a site a gradient or an asymmetry that the structure's symmetry forbids. Where it makes a site's atoms differ, the largest is given. An NQR line leaves out the hyperfine field of that order, which would split it.", "The remaining notes are on the crystal's structure and ground state.", "In our tests on oxides of divalent Mn or Ni, the gap in r²SCAN with a U was mostly too narrow, by up to 1.8 eV.", "r²SCAN+U can choose the wrong magnetic order, or give one to a crystal that really has none."], "caution": "Some of these results are doubtful; see the notes after them.", "structure": {"cell": {"a": 8.561, "c": 21.573}, "sites": [["Ni", "3a", 0, 0, 0], ["Ni", "3a", 0, 0, 0.1989], ["Ni", "3a", 0, 0, 0.4937], ["V", "3a", 0, 0, 0.7036], ["Sb", "3a", 0, 0, 0.3513], ["Sb", "3a", 0, 0, 0.8667], ["P", "9b", 0.0384, 0.6653, 0.7599], ["P", "9b", 0.0486, 0.3778, 0.2635], ["O", "9b", -0.0097, 0.1982, 0.5366], ["O", "9b", 0.0085, 0.1858, 0.6541], ["O", "9b", 0.0139, 0.836, 0.7539], ["O", "9b", 0.0281, 0.811, 0.035], ["O", "9b", 0.0249, 0.1871, 0.2731], ["O", "9b", 0.1344, 0.6874, 0.8203], ["O", "9b", 0.1591, 0.6619, 0.0926], ["O", "9b", 0.1681, 0.4799, 0.5962]], "relaxed_in": "r²SCAN+U (U = 2.4 eV on Ni and 1 eV on V)", "starting_structure": "a calculated one from the Materials Project"}, "values": {"sites": {"Ni1": {"Vzz_1e21_V_per_m2": 1.23, "asymmetry": 0.0, "isotope": "61Ni", "quadrupole_coupling_size_MHz": 4.81, "highest_NQR_line_MHz": 2.41}, "Ni2": {"Vzz_1e21_V_per_m2": 0.44, "asymmetry": 0.0, "isotope": "61Ni", "quadrupole_coupling_size_MHz": 1.71, "highest_NQR_line_MHz": 0.855}, "Ni3": {"Vzz_1e21_V_per_m2": 0.77, "asymmetry": 0.0, "isotope": "61Ni", "quadrupole_coupling_size_MHz": 3.01, "highest_NQR_line_MHz": 1.5}, "V": {"Vzz_1e21_V_per_m2": -0.128, "asymmetry": 0.0, "isotope": "51V", "quadrupole_coupling_size_MHz": 0.161, "highest_NQR_line_MHz": 0.034}, "Sb1": {"Vzz_1e21_V_per_m2": -4.91, "asymmetry": 0.0, "Vzz_axis": "along c", "isotope": "121Sb", "quadrupole_coupling_size_MHz": 64.5, "highest_NQR_line_MHz": 19.4}, "Sb2": {"Vzz_1e21_V_per_m2": -27.0, "asymmetry": 0.0, "Vzz_axis": "along c", "isotope": "121Sb", "quadrupole_coupling_size_MHz": 354, "highest_NQR_line_MHz": 106}, "P1": {"Vzz_1e21_V_per_m2": -4.33, "asymmetry": 0.87}, "P2": {"Vzz_1e21_V_per_m2": -3.7, "asymmetry": 0.55}, "O1": {"Vzz_1e21_V_per_m2": 9.38, "asymmetry": 0.27, "isotope": "17O", "quadrupole_coupling_size_MHz": 5.81, "highest_NQR_line_MHz": 1.72}, "O2": {"Vzz_1e21_V_per_m2": 10.3, "asymmetry": 0.08, "isotope": "17O", "quadrupole_coupling_size_MHz": 6.38, "highest_NQR_line_MHz": 1.91}, "O3": {"Vzz_1e21_V_per_m2": 9.03, "asymmetry": 0.41, "isotope": "17O", "quadrupole_coupling_size_MHz": 5.59, "highest_NQR_line_MHz": 1.63}, "O4": {"Vzz_1e21_V_per_m2": 8.68, "asymmetry": 0.17, "isotope": "17O", "quadrupole_coupling_size_MHz": 5.37, "highest_NQR_line_MHz": 1.6}, "O5": {"Vzz_1e21_V_per_m2": 10.1, "asymmetry": 0.99, "isotope": "17O", "quadrupole_coupling_size_MHz": 6.22, "highest_NQR_line_MHz": 1.65}, "O6": {"Vzz_1e21_V_per_m2": 9.83, "asymmetry": 0.19, "isotope": "17O", "quadrupole_coupling_size_MHz": 6.09, "highest_NQR_line_MHz": 1.81}, "O7": {"Vzz_1e21_V_per_m2": 10.2, "asymmetry": 0.95, "isotope": "17O", "quadrupole_coupling_size_MHz": 6.33, "highest_NQR_line_MHz": 1.69}, "O8": {"Vzz_1e21_V_per_m2": 11.6, "asymmetry": 0.62, "isotope": "17O", "quadrupole_coupling_size_MHz": 7.16, "highest_NQR_line_MHz": 2.02}}}, "ground_state": {"method": "r²SCAN+U", "program": "our DFT code", "energy_above_hull_meV_per_atom": 122, "magnetic_order": "antiferromagnetic"}, "notes_on_the_results": {"notes": ["By Löwdin's projections, Sb1's p orbital along the axis of Vzz holds 0.53 electrons, and the two across it 0.50 each on average; Sb2's p orbital along the axis of Vzz holds 0.68 electrons, and the two across it 0.45 each on average. These counts move charge from anions to cations, so they compare only between sites with like neighbours, and to about 0.03 electron. In our tests such counts followed large changes of a gradient, but not always those of about 10%.", "The gradient at Ni1, Ni2 and Ni3 is less sure than the known error says. In our repeats of gradients over 0.3 × 10²¹ V/m² that passed our other checks, our DFT code's and VASP's sizes differed by over a quarter at 17 of 48 sites of Ni and 12 of 44 of Ir, against 4% of all others.", "Where the asymmetry is near 1, Vzz's sign and axis say little."]}, "run_times": {"this_property": ["Our DFT code, r²SCAN+U single point with electric field gradients (72 atoms, 49 k-points, spin-polarised): 1.7 min on 16 vCPUs (AMD EPYC).", "Our DFT code, r²SCAN+U single point (72 atoms, 49 k-points, spin-polarised): 2.0 min on 16 vCPUs (AMD EPYC).", "Together these used 58 vCPU-minutes."]}}